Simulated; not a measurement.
{"material": "monolayer HfSe₂ on Ir(100)", "family": "contacts to monolayer semiconductors", "design": {"channel": "HfSe2", "contact": "Ir", "face": "(100)"}, "system": "monolayer HfSe₂ on Ir(100)", "channel": "HfSe₂", "contact": "Ir", "contact_structure": "fcc", "contact_face": "(100)", "method": "One unstrained sheet on a slab of the contact, relaxed in r²SCAN+rVV10 by our DFT code, with 0.1 eV of Gaussian smearing, from a structure that the learned potential PET-MAD had chosen and relaxed. The free sheet's HSE06 band edges, with spin–orbit shifts from r²SCAN in VASP, are placed by the electrostatic potential at the sheet's innermost atoms. The values are the cells' weighted mean.", "check_against_measurements": {"summary": "Against published spectra of 18 monolayers on clean conductors (such as those of Bruix et al.), hole barriers were 0.20 eV off (root mean square, and 0.64 at worst), and the change from one channel to another 0.13 eV off, while three monolayer transistors' electron barriers (Xing et al. and Liu et al.) were 0.16 to 0.63 eV under the calculated ones. The change from one contact to another is much less sure: in those spectra it was 0.23 eV off, no better than predicting no change (0.20), and in devices, mostly of thicker flakes that were calculated as one sheet, it was 0.34 eV off against 0.42, a gain that rests on one laboratory's series, with only 5 of 14 large calculated changes measured at half their size or more. One more measured contact gave no result, as its relaxation didn't settle. A later comparison, with one spectrum each of MoSSe, WSSe, PtTe₂, phosphorene, arsenene and PbI₂ (such as that of Sakano et al.), was worse: their hole barriers were 0.38 eV off (0.73 for phosphorene), and a change of channel 0.41 eV, against 0.73 for predicting none. Beyond those, only the dichalcogenides of Mo and W, PtSe₂, InSe and GaSe were compared. The other properties, the metallic compounds and most of the other contacts weren't.", "properties": {"electron barrier": {"bar": "missed, with an error of 0.23 eV in a change of contact in spectra, against 0.20 for predicting no change, though it met the bar in devices and, over all the spectra, for a change of channel", "least_change_taken_as_resolved": "0.45 eV"}, "hole barrier": {"bar": "missed, with an error of 0.23 eV in a change of contact in spectra, against 0.20 for predicting no change, though it met the bar in devices and, over all the spectra, for a change of channel", "least_change_taken_as_resolved": "0.45 eV"}}, "failed": {"a barrier's change between two contacts, against spectra": "an error in a change of 0.23 eV, against a bar of 0.40 and 0.20 for predicting no change, though it beat that against devices"}}, "limits": "This is an ideal, clean and static contact to an undoped sheet, unlike a metal that is evaporated straight onto one. The free sheet's edges are moved rigidly, which leaves out the contact's screening of the gap and the mixing of their states. Barriers read from transistors can be far lower. Only pure Fe, Co and Ni have spin, and no charge density wave is looked for, though a contact's free top layer can relax into one. The sheet can shift one thin slab's work function by up to about 0.3 eV.", "caution": "Some of these results are doubtful; see the notes after them.", "definitions": "The electron barrier is the sheet's conduction edge less the Fermi level, and the hole barrier the Fermi level less its valence edge. The spacing is between the two facing planes of atoms. The work of separation parts the two without letting either relax.", "free_sheet": {"structure": "1T", "lattice_A": [3.754, 3.754], "ionisation_energy_eV": 5.908, "electron_affinity_eV": 4.772}, "values": {"electron_barrier_eV": 0.844, "hole_barrier_eV": 0.292, "work_function_of_slab_underside_eV": 5.746, "vacuum_level_change_on_adding_sheet_eV": -0.626, "rigid_work_of_separation_J_per_m2": 2.566, "spacing_between_outer_planes_A": 2.405}, "cells": [{"contact_thickness": "5 planes", "contact_strains": [0.0179, -0.0206], "area_A2": 36.62, "weight": 0.5, "values": {"electron_barrier_eV": 0.836, "hole_barrier_eV": 0.3, "work_function_of_slab_underside_eV": 5.759, "vacuum_level_change_on_adding_sheet_eV": -0.644, "rigid_work_of_separation_J_per_m2": 2.539, "spacing_between_outer_planes_A": 2.407}, "largest_force_eV_per_A": 0.029, "structure_from_learned_potential": {"cell_A": [[3.754, 0.0, 0.0], [-1.877, 9.754, 0.0], [0.0, 0.0, 27.172]], "symbols": ["Hf", "Se", "Se", "Hf", "Se", "Se", "Hf", "Se", "Se", "Ir", "Ir", "Ir", "Ir", "Ir", "Ir", "Ir", "Ir", "Ir", "Ir", "Ir", "Ir", "Ir", "Ir", "Ir", "Ir", "Ir", "Ir", "Ir", "Ir", "Ir", "Ir", "Ir", "Ir", "Ir"], "positions_A": [[1.47, 4.092, 18.615], [1.506, 6.373, 19.884], [3.297, 5.022, 16.884], [3.382, 7.355, 18.248], [3.4, 9.397, 20.056], [5.252, 8.619, 16.82], [1.527, 10.592, 18.647], [1.473, 12.784, 20.172], [3.422, 11.683, 17.064], [1.869, 1.956, 14.62], [0.002, 0.004, 14.582], [1.869, 5.86, 14.543], [0.004, 3.904, 14.585], [-0.009, 7.784, 14.577], [0.0, 1.951, 12.729], [1.877, 0.0, 12.729], [0.0, 5.853, 12.729], [1.877, 3.902, 12.729], [1.877, 7.804, 12.729], [1.877, 1.951, 10.782], [0.0, 0.0, 10.782], [1.877, 5.853, 10.782], [0.0, 3.902, 10.782], [0.0, 7.804, 10.782], [0.0, 1.951, 8.829], [1.877, 0.0, 8.829], [0.0, 5.853, 8.829], [1.877, 3.902, 8.829], [1.877, 7.804, 8.829], [1.877, 1.951, 7.0], [0.0, 0.0, 7.0], [1.877, 5.853, 7.0], [0.0, 3.902, 7.0], [0.0, 7.804, 7.0]]}, "structure_after_dft": {"cell_A": [[3.754, 0.0, 0.0], [-1.877, 9.754, 0.0], [0.0, 0.0, 27.172]], "symbols": ["Hf", "Se", "Se", "Hf", "Se", "Se", "Hf", "Se", "Se", "Ir", "Ir", "Ir", "Ir", "Ir", "Ir", "Ir", "Ir", "Ir", "Ir", "Ir", "Ir", "Ir", "Ir", "Ir", "Ir", "Ir", "Ir", "Ir", "Ir", "Ir", "Ir", "Ir", "Ir", "Ir"], "positions_A": [[1.87, 4.137, 18.704], [1.87, 6.647, 19.126], [3.745, 4.6, 16.858], [3.747, 7.153, 17.155], [3.746, 9.599, 20.297], [5.625, 8.995, 16.905], [1.868, 10.711, 18.999], [1.869, 13.024, 20.322], [3.746, 11.676, 17.236], [1.878, 1.939, 14.651], [0.001, -0.006, 14.585], [1.878, 5.888, 14.602], [0.001, 3.88, 14.568], [-0.001, 7.785, 14.557], [0.0, 1.951, 12.751], [1.877, 0.0, 12.751], [0.0, 5.853, 12.751], [1.877, 3.902, 12.751], [1.877, 7.804, 12.751], [1.877, 1.951, 10.813], [0.0, 0.0, 10.813], [1.877, 5.853, 10.813], [0.0, 3.902, 10.813], [0.0, 7.804, 10.813], [0.0, 1.951, 8.862], [1.877, 0.0, 8.862], [0.0, 5.853, 8.862], [1.877, 3.902, 8.862], [1.877, 7.804, 8.862], [1.877, 1.951, 7.051], [0.0, 0.0, 7.051], [1.877, 5.853, 7.051], [0.0, 3.902, 7.051], [0.0, 7.804, 7.051]]}}, {"contact_thickness": "6 planes", "contact_strains": [0.0179, -0.0206], "area_A2": 36.62, "weight": 0.5, "values": {"electron_barrier_eV": 0.852, "hole_barrier_eV": 0.284, "work_function_of_slab_underside_eV": 5.734, "vacuum_level_change_on_adding_sheet_eV": -0.608, "rigid_work_of_separation_J_per_m2": 2.593, "spacing_between_outer_planes_A": 2.403}, "largest_force_eV_per_A": 0.037, "structure_from_learned_potential": {"cell_A": [[3.754, 0.0, 0.0], [-1.877, 9.754, 0.0], [0.0, 0.0, 29.102]], "symbols": ["Hf", "Se", "Se", "Hf", "Se", "Se", "Hf", "Se", "Se", "Ir", "Ir", "Ir", "Ir", "Ir", "Ir", "Ir", "Ir", "Ir", "Ir", "Ir", "Ir", "Ir", "Ir", "Ir", "Ir", "Ir", "Ir", "Ir", "Ir", "Ir", "Ir", "Ir", "Ir", "Ir", "Ir", "Ir", "Ir", "Ir", "Ir"], "positions_A": [[-0.349, 0.847, 20.584], [-0.409, 3.042, 22.102], [1.546, 1.934, 18.998], [1.464, 4.1, 20.542], [1.506, 6.378, 21.822], [3.292, 5.039, 18.817], [-0.371, 7.372, 20.195], [-0.353, 9.412, 22.0], [1.5, 8.627, 18.759], [1.868, 1.955, 16.553], [0.002, 0.003, 16.517], [1.87, 5.861, 16.477], [0.004, 3.904, 16.519], [-0.009, 7.784, 16.508], [0.0, 1.951, 14.66], [1.877, 0.0, 14.66], [0.0, 5.853, 14.66], [1.877, 3.902, 14.66], [1.877, 7.804, 14.66], [1.877, 1.951, 12.727], [0.0, 0.0, 12.727], [1.877, 5.853, 12.727], [0.0, 3.902, 12.727], [0.0, 7.804, 12.727], [0.0, 1.951, 10.77], [1.877, 0.0, 10.77], [0.0, 5.853, 10.77], [1.877, 3.902, 10.77], [1.877, 7.804, 10.77], [1.877, 1.951, 8.832], [0.0, 0.0, 8.832], [1.877, 5.853, 8.832], [0.0, 3.902, 8.832], [0.0, 7.804, 8.832], [0.0, 1.951, 7.0], [1.877, 0.0, 7.0], [0.0, 5.853, 7.0], [1.877, 3.902, 7.0], [1.877, 7.804, 7.0]]}, "structure_after_dft": {"cell_A": [[3.754, 0.0, 0.0], [-1.877, 9.754, 0.0], [0.0, 0.0, 29.102]], "symbols": ["Hf", "Se", "Se", "Hf", "Se", "Se", "Hf", "Se", "Se", "Ir", "Ir", "Ir", "Ir", "Ir", "Ir", "Ir", "Ir", "Ir", "Ir", "Ir", "Ir", "Ir", "Ir", "Ir", "Ir", "Ir", "Ir", "Ir", "Ir", "Ir", "Ir", "Ir", "Ir", "Ir", "Ir", "Ir", "Ir", "Ir", "Ir"], "positions_A": [[-0.048, 0.974, 20.92], [-0.053, 3.29, 22.239], [1.834, 1.934, 19.155], [1.822, 4.153, 20.62], [1.824, 6.662, 21.044], [3.696, 4.616, 18.774], [-0.048, 7.169, 19.077], [-0.047, 9.62, 22.221], [1.832, 9.01, 18.831], [1.876, 1.941, 16.578], [-0.0, -0.007, 16.509], [1.876, 5.887, 16.528], [0.002, 3.88, 16.49], [-0.002, 7.788, 16.48], [0.0, 1.951, 14.671], [1.877, 0.0, 14.671], [0.0, 5.853, 14.671], [1.877, 3.902, 14.671], [1.877, 7.804, 14.671], [1.877, 1.951, 12.74], [0.0, 0.0, 12.74], [1.877, 5.853, 12.74], [0.0, 3.902, 12.74], [0.0, 7.804, 12.74], [0.0, 1.951, 10.812], [1.877, 0.0, 10.812], [0.0, 5.853, 10.812], [1.877, 3.902, 10.812], [1.877, 7.804, 10.812], [1.877, 1.951, 8.878], [0.0, 0.0, 8.878], [1.877, 5.853, 8.878], [0.0, 3.902, 8.878], [0.0, 7.804, 8.878], [0.0, 1.951, 7.061], [1.877, 0.0, 7.061], [0.0, 5.853, 7.061], [1.877, 3.902, 7.061], [1.877, 7.804, 7.061]]}}], "notes_on_the_results": {"notes": ["a bond in the sheet has changed by over 10%, so the barriers only say where the free sheet's edges would lie"]}, "run_times": ["starting structure from the learned potential PET-MAD, 2 runs (34 to 39 atoms): 40 to 47 s each on 16 vCPUs (AMD EPYC).", "r²SCAN+rVV10 relaxation in our DFT code, 2 runs (34 to 39 atoms): 543 to 916 s each on 16 vCPUs (AMD EPYC).", "r²SCAN+rVV10 single point in our DFT code, 2 runs (34 to 39 atoms): 90 to 146 s each on 16 vCPUs (AMD EPYC).", "r²SCAN+rVV10 single points on the whole and its two parts in our DFT code, 2 runs (34 to 39 atoms): 68 to 69 s each on 16 vCPUs (AMD EPYC)."]}